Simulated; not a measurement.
{"formula": "La3Pd2Ag3", "space_group": "Cmcm", "property": "Bader charges", "method": {"name": "r²SCAN, with Bader's analysis of the density", "program": "our DFT code", "known_error": "In our tests on over 100 crystals, our DFT code's and VASP's mean charges of an element differed by 0.01 e in the median, and by about 0.3 e at most, in perchlorates, where our DFT code's match a calculation with all the electrons."}, "notes": ["Sites are numbered by element in the order of the structure's list, and are given only where an element's atoms differ by 0.05 e or more.", "A Bader charge is not an oxidation state: in a salt it's usually smaller, and in an alloy it also counts how the atoms share the space.", "Our own script averages the atoms' charges, and gives any maximum of the density on a bond between two like atoms of a non-metal or metalloid to those atoms.", "Electrons between the atoms, as in an electride, count as an atom's unless the density has a maximum there."], "structure": {"cell": {"a": 4.179, "b": 10.548, "c": 17.684}, "sites": [["La", "4c", 0, 0.1681, 0.25], ["La", "8f", 0, 0.4344, 0.1031], ["Pd", "8f", 0, 0.2762, 0.6225], ["Ag", "4c", 0, 0.8843, 0.25], ["Ag", "8f", 0, 0.1451, 0.0269]], "relaxed_in": "r²SCAN", "starting_structure": "a calculated one from the Alexandria database"}, "values": {"mean_charges_e": {"La": 1.44, "Pd": -1.02, "Ag": -0.76}, "charges_of_unlike_sites_e": {"La1": 1.41, "La2": 1.46, "Ag1": -1.1, "Ag2": -0.59}, "mean_basin_volumes_Å3": {"La": 23.5, "Pd": 24.1, "Ag": 25.3}}, "ground_state": {"method": "r²SCAN", "program": "our DFT code", "energy_above_hull_meV_per_atom": 31, "magnetic_order": "none"}, "run_times": {"this_property": ["Our DFT code, r²SCAN single point with Bader charges (16 atoms, 288 k-points): 24 s on 16 vCPUs (AMD EPYC)."]}}